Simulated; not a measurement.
{"formula": "AgScS2", "space_group": "R3m", "property": "relaxed structure and formation energy", "method": {"name": "r²SCAN", "program": "dft", "known_error": "On compounds other than oxides and halides in our tests, it missed measured formation enthalpies by 0.06 eV per atom and volumes by 1.6% on average. Its competing phases and elements may have used any of our builds. Put on one zero, their energies agreed within 0.13 meV per atom in nine of ten, but about one magnetic run in fifty ended in another state."}, "notes": ["A learned potential took the relaxation's first steps, and DFT finished it. No distortion of lower symmetry was looked for, except any that an order of spins or orbitals brings, so the crystal may be unstable against one.", "The hull is built from a list of measured and predicted phases of these elements, in the same method. Most of those were relaxed by a learned potential and then loosely by DFT, which in a few left the potential's cell as it was.", "In our tests the cohesive energies of 22 transition metals missed by 0.4 eV per atom on average, and a compound carries its elements' errors in proportion.", "A label such as S1 counts that element's sites, in the structure's order.", "The formation energy is relative to fcc Ag, hcp Sc (ferromagnetic in r²SCAN, unlike the real metal; the moments lower that metal by about 40 meV per Sc atom) and orthorhombic S₈.", "The relaxed crystal is itself among the listed phases, one from the Materials Project.", "r²SCAN puts Cu's and Ag's filled d levels too high, so such a compound's gap is typically 0.6 to 1.1 eV too narrow, and can close."], "values": {"formation_energy_eV_per_atom": -1.428, "energy_above_hull_meV_per_atom": 0, "cohesive_energy_eV_per_atom": 4.63, "band_gap_eV": 1.54, "gap_is_direct": false, "least_direct_gap_eV": 2.28, "density_g_per_cm3": 4.32, "volume_Å3_per_atom": 20.86, "magnetic_order": "none", "dimensions_of_bonding": 3, "is_polar": true, "nearest_neighbours_Å": {"Ag–S": 2.42, "Sc–S": 2.55}, "neighbours": {"Ag": "4 S (1 at 2.42 and 3 at 2.69 Å) and 1 Sc at 3.11 Å [AgS₄, with angles of 88 and 126°]", "Sc": "6 S (3 at 2.55 and 3 at 2.64 Å) and 1 Ag at 3.11 Å [ScS₆ octahedron, angles 87 to 95°]", "S1": "3 Sc at 2.64 Å and 3 Ag at 2.69 Å", "S2": "1 Ag at 2.42 Å and 3 Sc at 2.55 Å"}, "shortest_distances_of_other_pairs_Å": {"Ag–Ag": 3.74, "Sc–Sc": 3.74}, "lowest_mixture_of_other_formulas": [{"formula": "Sc2S3", "space_group": "Fddd", "share_of_atoms": 0.625, "formation_energy_eV_per_atom": -2.197, "structure_is_from": "the Materials Project"}, {"formula": "Ag2S", "space_group": "Cmcm", "share_of_atoms": 0.375, "formation_energy_eV_per_atom": -0.125, "structure_is_from": "the Materials Project"}], "energy_above_that_mixture_meV_per_atom": -7}, "structure": {"cell": {"a": 3.743, "c": 20.631}, "sites": [["Ag", "3a", 0, 0, 0], ["Sc", "3a", 0, 0, 0.1506], ["S", "3a", 0, 0, 0.4106], ["S", "3a", 0, 0, 0.8825]], "relaxed_in": "r²SCAN", "before_relaxation": {"source": "a calculated one from the Materials Project", "space_group": "R3m", "cell": {"a": 3.751, "c": 20.597}, "sites": [["Ag", "3a", 0, 0, 0], ["Sc", "3a", 0, 0, 0.1504], ["S", "3a", 0, 0, 0.4103], ["S", "3a", 0, 0, 0.8825]]}}, "notes_on_the_results": {"notes": ["Through its 4 S, Ag shares a face with 1 Sc, and corners with 6 Ag (Ag–S–Ag 88°) and 9 Sc. Through its 6 S, Sc shares a face with 1 Ag, edges with 6 Sc, and corners with 9 Ag.", "Another structure of this formula, one from Alexandria in space group C2, is level with the crystal, and its volume is about 5% smaller.", "No moments survive from a start with parallel spins.", "The band gap is indirect, from Γ to the zone-boundary point k = (0, 0.5, 1). The least direct gap lies at Γ. Here k is in the reciprocal axes of the conventional cell."]}, "run_times": {"relaxation_and_ground_state": ["The learned potential PET-MAD, first guess at the structure, which DFT may not use (4 atoms): 14 s on 4 vCPUs (AMD EPYC).", "r²SCAN single point, 2 runs (4 atoms): 4 s (108 k-points, spin-polarised) and 4 s (500 k-points) on 4 vCPUs.", "r²SCAN relaxation (4 atoms, 108 k-points, 5 steps): 8 s on 4 vCPUs (Intel Xeon).", "r²SCAN single point with band energies, 2 runs (4 atoms, 108 k-points): 4 s (bands at 21 k-points) and 10 s (bands at 94 k-points) on 4 vCPUs (Intel Xeon).", "Together these used 2.9 vCPU-minutes."]}}